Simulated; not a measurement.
{"formula": "Cu4Te5O12Cl4", "space_group": "P4/n", "property": "magnetic ground state among collinear orders", "method": {"name": "r²SCAN", "program": "dft", "known_error": "On insulators without a U in our tests, it told rightly whether a magnet has a net moment or is an antiferromagnet in 124 of 135, missed measured ordered moments by 0.4 μB on average, and gave an order to 9 of 22 that really have none. Its competing phases and elements may have used any of our builds. Put on one zero, their energies agreed within 0.13 meV per atom in nine of ten, but about one magnetic run in fifty ended in another state."}, "notes": ["The moments are spins alone, and a site's is that within a sphere whose radius is about 0.4 of its atom's shortest bond.", "A label such as O1 counts that element's sites, in the structure's order.", "The values with spin–orbit coupling rest on a further run, with no atom moved and the spins started along c. All the others leave it out."], "caution": "Some of these results are doubtful; see the notes after them.", "structure": {"origin_choice": 2, "cell": {"a": 11.437, "c": 6.335}, "sites": [["Cu", "8g", 0.0951, 0.7435, 0.1492], ["Te", "2c", 0.25, 0.25, 0.135], ["Te", "8g", 0.0215, 0.6759, 0.6302], ["Cl", "8g", 0.054, 0.3838, 0.8346], ["O", "8g", 0.0779, 0.7881, 0.4399], ["O", "8g", 0.096, 0.2143, 0.2712], ["O", "8g", 0.1286, 0.716, 0.8534]], "relaxed_in": "r²SCAN", "starting_structure": "a calculated one from the Materials Project"}, "values": {"magnetic_order": "antiferromagnetic", "kind_of_order_is_decided_in_this_method": true, "net_moment_μB_per_formula_unit": 0.0, "site_moments_μB": {"Cu": [0.64, -0.64], "Cl": [0.08, -0.08], "O1": [0.08, -0.08]}, "with_spin_orbit": {"sizes_of_spin_moments_μB": {"Cu": 0.64}}, "without_it_on_the_same_k_points": {"sizes_of_spin_moments_μB": {"Cu": 0.64}}, "list_of_orders": [{"order": "spins opposed in none of the Cu–Cu pairs at 3.14 Å, all at 5.10 Å and none at 6.27 Å", "energy_meV_per_magnetic_atom": -5.1}, {"order": "the ground state's order (spins opposed in all of the Cu–Cu pairs at 3.14 Å, none at 5.10 Å and all at 6.27 Å)", "energy_meV_per_magnetic_atom": -4.8}, {"order": "spins opposed in all of the Cu–Cu pairs at 3.14 Å, all at 5.10 Å and all at 6.27 Å", "energy_meV_per_magnetic_atom": -2.8}, {"order": "spins opposed in half of the Cu–Cu pairs at 3.14 Å, half at 5.10 Å and none at 6.27 Å", "energy_meV_per_magnetic_atom": -2.7}, {"order": "parallel spins", "energy_meV_per_magnetic_atom": 0}]}, "ground_state": {"method": "r²SCAN", "program": "dft", "energy_above_hull_meV_per_atom": 0}, "notes_on_the_results": {"notes": ["By their coarse meshes of k-points, the list's energies can be several meV off.", "Spins are opposed in all of the Cu–Cu pairs at 3.14 Å and in none at 3.55 Å. The spins form (001) layers 1.9 to 4.4 Å apart, two up and two down.", "This is the lowest state found from 28 collinear starts. The list's distances and energies, per Cu, are from rougher runs with fewer k-points, on the structure relaxed from parallel spins. With the full k-points, and relaxed only where that promised a gain, this state lies 4.8 meV per Cu below parallel spins. Relaxing this order promised next to no gain, so its structure is the one to which the parallel start relaxed. The order that is lowest in the list has no final run to set against this one, so the pattern of the opposed spins is in doubt. The list leaves out further states, from −2.6 up.", "Without a U, the gap in r²SCAN of a compound with moments on an open d shell can be several times too narrow."]}}